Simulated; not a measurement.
{"formula": "Ba2B5O9Cl", "space_group": "Pnn2", "property": "electric field gradients and quadrupole couplings", "method": {"name": "r²SCAN", "program": "dft", "known_error": "In our tests on 74 crystals, 83 quadrupole couplings of various elements lay typically 10% from the measured ones, and within 25% four times in five, though small ones can be far off."}, "notes": ["The gradients are for atoms at rest. Vzz is the tensor's principal value of largest size. A coupling is the size of eQVzz/h, for the isotope's tabulated quadrupole moment Q (Stone, IAEA, INDC(NDS)-0833, 2021). A site's number counts its element's sites in the structure's order.", "The remaining notes are on the crystal's structure and ground state.", "The gap in r²SCAN is typically 20 to 30% too narrow, by our tests."], "caution": "Some of these results are doubtful; see the notes after them.", "values": {"sites": {"Ba1": {"Vzz_1e21_V_per_m2": 13.1, "asymmetry": 0.4, "isotope": "137Ba", "quadrupole_coupling_size_MHz": 74.7, "highest_NQR_line_MHz": 38.3}, "Ba2": {"Vzz_1e21_V_per_m2": 12.1, "asymmetry": 0.64, "isotope": "137Ba", "quadrupole_coupling_size_MHz": 69.2, "highest_NQR_line_MHz": 36.9}, "B1": {"Vzz_1e21_V_per_m2": 2.51, "asymmetry": 0.19, "isotope": "11B", "quadrupole_coupling_size_MHz": 2.46, "highest_NQR_line_MHz": 1.24}, "B2": {"Vzz_1e21_V_per_m2": -0.26, "asymmetry": 0.25, "isotope": "11B", "quadrupole_coupling_size_MHz": 0.256, "highest_NQR_line_MHz": 0.129}, "B3": {"Vzz_1e21_V_per_m2": -0.55, "asymmetry": 0.92, "isotope": "11B", "quadrupole_coupling_size_MHz": 0.544, "highest_NQR_line_MHz": 0.308}, "B4": {"Vzz_1e21_V_per_m2": -0.48, "asymmetry": 0.29, "isotope": "11B", "quadrupole_coupling_size_MHz": 0.471, "highest_NQR_line_MHz": 0.239}, "B5": {"Vzz_1e21_V_per_m2": 2.62, "asymmetry": 0.08, "isotope": "11B", "quadrupole_coupling_size_MHz": 2.57, "highest_NQR_line_MHz": 1.29}, "O1": {"Vzz_1e21_V_per_m2": 9.55, "asymmetry": 0.2, "isotope": "17O", "quadrupole_coupling_size_MHz": 5.91, "highest_NQR_line_MHz": 1.76}, "O2": {"Vzz_1e21_V_per_m2": 7.94, "asymmetry": 0.06, "isotope": "17O", "quadrupole_coupling_size_MHz": 4.91, "highest_NQR_line_MHz": 1.47}, "O3": {"Vzz_1e21_V_per_m2": 8.16, "asymmetry": 0.68, "isotope": "17O", "quadrupole_coupling_size_MHz": 5.05, "highest_NQR_line_MHz": 1.41}, "O4": {"Vzz_1e21_V_per_m2": 9.03, "asymmetry": 0.72, "isotope": "17O", "quadrupole_coupling_size_MHz": 5.59, "highest_NQR_line_MHz": 1.55}, "O5": {"Vzz_1e21_V_per_m2": 8.15, "asymmetry": 0.14, "isotope": "17O", "quadrupole_coupling_size_MHz": 5.04, "highest_NQR_line_MHz": 1.51}, "O6": {"Vzz_1e21_V_per_m2": 7.71, "asymmetry": 0.12, "isotope": "17O", "quadrupole_coupling_size_MHz": 4.77, "highest_NQR_line_MHz": 1.43}, "O7": {"Vzz_1e21_V_per_m2": 10.0, "asymmetry": 0.5, "isotope": "17O", "quadrupole_coupling_size_MHz": 6.21, "highest_NQR_line_MHz": 1.78}, "O8": {"Vzz_1e21_V_per_m2": 9.81, "asymmetry": 0.9, "isotope": "17O", "quadrupole_coupling_size_MHz": 6.07, "highest_NQR_line_MHz": 1.63}, "O9": {"Vzz_1e21_V_per_m2": 8.99, "asymmetry": 0.63, "isotope": "17O", "quadrupole_coupling_size_MHz": 5.57, "highest_NQR_line_MHz": 1.57}, "Cl1": {"Vzz_1e21_V_per_m2": 1.27, "asymmetry": 0.39, "Vzz_axis": "at 64° to its shortest bond (to Ba)", "isotope": "35Cl", "quadrupole_coupling_size_MHz": 2.5, "highest_NQR_line_MHz": 1.28}, "Cl2": {"Vzz_1e21_V_per_m2": -2.32, "asymmetry": 0.69, "Vzz_axis": "along c", "isotope": "35Cl", "quadrupole_coupling_size_MHz": 4.59, "highest_NQR_line_MHz": 2.47}}}, "structure": {"cell": {"a": 11.67, "b": 11.603, "c": 6.686}, "sites": [["Ba", "4c", 0.0198, 0.2307, 0], ["Ba", "4c", 0.2445, 0.5436, 0.1541], ["B", "4c", 0.0436, 0.7264, 0.4682], ["B", "4c", 0.1807, 0.2986, 0.5033], ["B", "4c", 0.2134, 0.7149, 0.6836], ["B", "4c", 0.2289, 0.8136, 0.349], ["B", "4c", 0.249, 0.9894, 0.1342], ["O", "4c", 0.0685, 0.2732, 0.4126], ["O", "4c", 0.0859, 0.7074, 0.6547], ["O", "4c", 0.1205, 0.7488, 0.314], ["O", "4c", 0.1826, 0.2667, 0.7165], ["O", "4c", 0.2029, 0.4245, 0.4849], ["O", "4c", 0.2092, 0.9378, 0.3045], ["O", "4c", 0.2308, 0.7314, 0.8964], ["O", "4c", 0.2327, 0.1052, 0.1015], ["O", "4c", 0.2389, 0.3074, 0.06], ["Cl", "2a", 0, 0, 0.77], ["Cl", "2b", 0, 0.5, 0.0053]], "relaxed_in": "r²SCAN", "starting_structure": "a measured one from the Crystallography Open Database"}, "ground_state": {"method": "r²SCAN", "program": "dft", "energy_above_hull_meV_per_atom": 0, "magnetic_order": "none"}, "notes_on_the_results": {"notes": ["By Löwdin's projections, Cl1's p orbital along the axis of Vzz holds 1.80 electrons, and the two across it 1.84 each on average; Cl2's p orbital along the axis of Vzz holds 1.87 electrons, and the two across it 1.80 each on average. These counts move charge from anions to cations, so they compare only between sites with like neighbours, and to about 0.03 electron. In our tests an imbalance of under 0.2 electron followed the gradient poorly.", "Where the asymmetry is near 1, Vzz's sign and axis say little."]}, "run_times": {"this_property": ["r²SCAN single point with electric field gradients (68 atoms, 54 k-points): 43 s on 16 vCPUs (AMD EPYC).", "r²SCAN single point (68 atoms, 54 k-points): 77 s on 16 vCPUs (AMD EPYC).", "Together these used 32 vCPU-minutes."]}}